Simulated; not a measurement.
{"formula": "CoNiGa3", "space_group": "P2/m", "property": "magnetic ground state among collinear orders", "method": {"name": "r²SCAN", "program": "dft", "known_error": "On metals of V to Ni other than oxides and halides in our tests, it told rightly whether a magnet has a net moment or is an antiferromagnet in 82 of 96, made strong magnets' net moments 14% too large on average, and gave moments to 13 of 22 that have no magnetic order. Its competing phases and elements may have used any of our builds. Put on one zero, their energies agreed within 0.13 meV per atom in nine of ten, but about one magnetic run in fifty ended in another state."}, "notes": ["The moments are spins alone, and a site's is that within a sphere whose radius is about 0.4 of its atom's shortest bond.", "The polarisation is averaged over about 0.1 eV.", "Moments that are too large can reverse the polarisation's sign, as they do in iron.", "r²SCAN puts the magnetic metals Cr, Fe and Co too low in energy beside many of their compounds, so one that has been made can seem unstable, most of all where that element is among its competing phases.", "In our tests r²SCAN made most magnetic metals' net moments too large, a few by over half. A weak moment can be several times too large, and even a large one may not be real."], "caution": "Some of these results are doubtful; see the notes after them.", "values": {"magnetic_order": "ferromagnetic", "kind_of_order_is_decided_in_this_method": false, "net_moment_μB_per_formula_unit": 0.22, "magnetisation_T": 0.037, "site_moments_μB": {"Co": 0.26}, "spin_polarisation_at_fermi_level_percent": 17, "list_of_orders": [{"order": "parallel spins", "energy_meV_per_magnetic_atom": 0}, {"order": "spins opposed in all of the Co–Co pairs at 2.69 Å, none at 3.03 Å, none at 5.80 Å and none at 6.57 Å", "energy_meV_per_magnetic_atom": 0.7}, {"order": "spins opposed in none of the Co–Co pairs at 2.69 Å, all at 3.03 Å, half at 5.80 Å and all at 6.57 Å", "energy_meV_per_magnetic_atom": 0.8}, {"order": "spins opposed in none of the Co–Co pairs at 2.69 Å, all at 3.03 Å, half at 5.80 Å and none at 6.57 Å", "energy_meV_per_magnetic_atom": 2.2}]}, "structure": {"cell": {"a": 6.566, "b": 2.676, "c": 8.164, "beta": 107.04}, "sites": [["Co", "2m", 0.1699, 0, 0.1724], ["Ni", "2m", 0.1959, 0, 0.6793], ["Ga", "2n", 0.1594, 0.5, 0.418], ["Ga", "2n", 0.1666, 0.5, 0.921], ["Ga", "2n", 0.4864, 0.5, 0.2438]], "relaxed_in": "r²SCAN", "starting_structure": "a calculated one from the Alexandria database"}, "ground_state": {"method": "r²SCAN", "program": "dft", "energy_above_hull_meV_per_atom": 51}, "notes_on_the_results": {"notes": ["By their coarse meshes of k-points, the list's energies can be several meV off.", "Another structure of this formula, one from Alexandria in space group Imma, lies 17 meV per atom below the crystal.", "The magnetic order is undecided, since the lowest states are too close to rank with confidence. The values are for one of them. DFT often gives a metal weak moments that the real one lacks, so this one's may not be real.", "No state is clearly lower than this one, of those found from 19 collinear starts. The list's distances and energies, per Co, are from rougher runs with fewer k-points, on the structure relaxed from parallel spins. With the two compared states relaxed and with the full k-points, the best other state lies 1.2 meV per Co higher. The list leaves out further states, from +2.6 up. One rougher run, whose opposed spins are slight within the atomic spheres, ended 0.8 meV per Co above parallel spins, and isn't counted among the other states."]}}